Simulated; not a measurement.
{"formula": "Ca2RhZn2", "space_group": "Immm", "property": "electric field gradients and quadrupole couplings", "method": {"name": "r²SCAN", "program": "dft", "known_error": "In our tests on 74 crystals, 83 quadrupole couplings of various elements lay typically 10% from the measured ones, and within 25% four times in five, though small ones can be far off."}, "notes": ["The gradients are for atoms at rest. Vzz is the tensor's principal value of largest size. A coupling is the size of eQVzz/h, for the isotope's tabulated quadrupole moment Q (Stone, IAEA, INDC(NDS)-0833, 2021)."], "caution": "Some of these results are doubtful; see the notes after them.", "structure": {"cell": {"a": 4.39, "b": 5.29, "c": 9.221}, "sites": [["Ca", "4i", 0, 0, 0.3101], ["Rh", "2b", 0, 0.5, 0.5], ["Zn", "4g", 0, 0.2432, 0]], "relaxed_in": "r²SCAN", "starting_structure": "a calculated one from the Alexandria database"}, "values": {"sites": {"Ca": {"Vzz_1e21_V_per_m2": -1.6, "asymmetry": 0.9, "isotope": "43Ca", "quadrupole_coupling_size_MHz": 1.58, "highest_NQR_line_MHz": 0.309}, "Rh": {"Vzz_1e21_V_per_m2": -3.39, "asymmetry": 0.88}, "Zn": {"Vzz_1e21_V_per_m2": 6.55, "asymmetry": 0.55, "Vzz_axis": "along c", "isotope": "67Zn", "quadrupole_coupling_size_MHz": 19.3, "highest_NQR_line_MHz": 5.5}}}, "ground_state": {"method": "r²SCAN", "program": "dft", "energy_above_hull_meV_per_atom": 20, "magnetic_order": "none"}, "notes_on_the_results": {"notes": ["At Ca and Rh, a coarser mesh of k-points may change the gradient by up to a quarter, or by 0.04 × 10²¹ V/m² where it is small.", "Where the asymmetry is near 1, Vzz's sign and axis say little."]}, "run_times": {"this_property": ["r²SCAN single point with electric field gradients (5 atoms, 4,000 k-points): 15 s on 16 vCPUs (AMD EPYC).", "r²SCAN single point with electric field gradients (5 atoms, 2,000 k-points): 30 s on 4 vCPUs (AMD EPYC).", "Together these used 6.0 vCPU-minutes."]}}